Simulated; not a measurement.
{"material": "TiAl₂ on H-terminated diamond(110)", "family": "contacts to diamond", "design": {"semiconductor": "diamond", "face": "(110)", "contact": "TiAl2", "termination": "H"}, "name": "TiAl₂ on H-terminated diamond(110)", "semiconductor": "diamond", "semiconductor_face": "(110)", "contact": "TiAl2", "contact_structure": "relaxed from COD 1528043", "contact_space_group": "Cmmm", "spin": "none, so any magnetic order is left out", "terminating_element": "H", "segregated_element": null, "method": "Periodic cells of alternating semiconductor and contact, each with two interfaces and its own orientation of the contact, which takes the strain. The learned potential PET-MAD chose each cell's endings and arrangement. Our DFT code then relaxed all but the semiconductor's middle in r²SCAN (PAW, 480 eV). A barrier joins r²SCAN's Fermi level to the bulk's HSE06 band edges through the electrostatic potential in that middle, with spin–orbit coupling in the valence edge. It and the interface energy are means of the cell's two interfaces. The interface energy is against the bulk semiconductor and the strained contact, whose strain energy is the learned potential's, at the chemical potentials given, which are in the middle of any range that is left free, and against the pure element for any added atoms. That with no reservoir has each cell at the potentials that favour it least, of those that the two crystals allow. A relaxation has settled once its forces are under 0.12 eV/Å and the next step promises under 0.03 eV, or once they are under 0.35 eV/Å and two steps have gained under 0.03 eV.", "check_against_measurements": {"summary": "This method failed its comparison with measurements on such contacts. Against published hole barriers of 38 contacts on bare or terminated diamond, it was 0.62 eV off (root mean square), and 0.31 eV too high on average. The difference between two contacts or terminations was 0.66 eV off, which ties with the 0.67 eV of predicting none. Compounds and interface energies are unchecked. That comparison came before terminated faces were made to keep their order, and a rerun of most of those cases was no better. The calculated gap is 5.30 eV, against a measured 5.47 (as quoted by Baumann and Nemanich, Journal of Applied Physics 83, 2072, 1998). So these values are this method's, and aren't known to be a real contact's.", "properties": {}}, "notes": ["every interface is clean and at 0 K; the search lets the outer 3 to 4 Å of each crystal mix, which for a reactive metal can take up most or all of the contact, as that may be only 11 Å thick", "the search is short and can miss the lowest arrangement, and the barriers have no image lowering or band bending", "the k-mesh is shifted to leave out the zone's centre, so states at a band's very edge aren't sampled; a negative barrier means that the Fermi level lies in the band, and its size is rough", "VASP supplied the band edges' small steps from the k-mesh to the true extrema, and the spin–orbit shift", "each face has one terminating atom for each of its outer atoms, and the search favoured arrangements that keep that layer on it under the contact"], "caution": "Some of these results are doubtful; see the notes after them.", "electron_barrier_eV": 4.91, "hole_barrier_eV": 0.38, "hse06_band_gap_eV": 5.3, "interface_energy_J_per_m2": 0.89, "interface_energy_with_no_reservoir_J_per_m2": 1.23, "values_are": "means over the cells", "cells_without_a_result": 0, "barrier_standard_error_eV": 0.08, "barrier_standard_error_is": "from the 0.14 eV by which such a contact's cells usually scatter", "chemical_potentials_against_the_elements_eV": {"C": 0.0, "Ti": -0.71, "Al": -0.36}, "cells": [{"contact_face": "(001)", "contact_strains_percent": [-0.6, -4.5], "area_angstrom2": 44.8, "formula": "C130H20Al30Ti12", "electron_barrier_eV": 4.94, "hole_barrier_eV": 0.35, "interface_energy_J_per_m2": 0.93, "rough_electron_barriers_at_the_semiconductors_upper_and_lower_faces_from_the_field_in_its_middle_eV": [5.01, 4.88], "k_mesh": [4, 4, 1], "largest_force_eV_per_angstrom": 0.198, "relaxation_settled": true, "thickest_mixed_layer_angstrom": 0.0, "contact_atoms": 42, "contact_atoms_over_3.6_angstrom_from_the_semiconductors": 42, "structure_from_the_learned_potential": {"lattice_angstrom": [[-5.035, 3.561, 0.0], [-2.518, -7.121, 0.0], [0.962, -4.538, 35.79]], "species": ["Ti", "Ti", "Ti", "Ti", "Al", "Al", "Al", "Al", "Al", "Al", "Al", "Al", "H", "H", "H", "H", "H", "H", "H", "H", "H", "H", "C", "C", "C", "C", "C", "C", "C", "C", "C", "C", "C", "C", "C", "C", "C", "C", "C", "C", "C", "C", "C", "C", "C", "C", "C", "C", "C", "C", "C", "C", "C", "C", "C", "C", "C", "C", "C", "C", "C", "C", "C", "C", "C", "C", "C", "C", "C", "C", "C", "C", "C", "C", "C", "C", "C", "C", "C", "C", "C", "C", "C", "C", "C", "C", "C", "C", "C", "C", "C", "C", "C", "C", "C", "C", "C", "C", "C", "C", "C", "C", "C", "C", "C", "C", "C", "C", "C", "C", "C", "C", "C", "C", "C", "C", "C", "C", "C", "C", "C", "C", "C", "C", "C", "C", "C", "C", "C", "C", "C", "C", "C", "C", "C", "C", "C", "C", "C", "C", "C", "C", "C", "C", "C", "C", "C", "C", "C", "C", "C", "C", "H", "H", "H", "H", "H", "H", "H", "H", "H", "H", "Al", "Al", "Al", "Al", "Al", "Al", "Al", "Al", "Ti", "Ti", "Ti", "Ti", "Al", "Al", "Al", "Al", "Al", "Al", "Ti", "Ti", "Al", "Al", "Ti", "Ti", "Al", "Al", "Al", "Al", "Al", "Al"], "cartesian_positions_angstrom": [[-1.48, -2.926, -14.51], [-5.077, -1.78, -14.509], [-2.738, -6.488, -14.508], [-3.818, 1.78, -14.508], [-2.65, -0.573, -14.451], [-3.909, -4.134, -14.451], [-2.014, -4.726, -12.472], [-4.543, 0.022, -12.473], [-0.758, -1.167, -12.471], [-5.805, -3.539, -12.473], [-3.282, -2.356, -12.38], [-2.02, 1.209, -12.377], [-3.765, 1.471, -9.066], [-6.285, -2.096, -9.066], [-1.252, -2.094, -9.067], [-5.028, -0.581, -9.064], [-5.028, -4.145, -9.066], [-3.773, -5.654, -9.062], [-3.771, -2.088, -9.063], [-5.028, 2.983, -9.063], [-2.509, -0.581, -9.067], [-2.514, -4.135, -9.064], [-5.029, 0.017, -8.149], [-1.253, -2.688, -8.15], [-6.288, -2.69, -8.15], [-3.771, 0.874, -8.151], [-7.548, -3.543, -8.147], [-5.031, -3.546, -8.153], [-2.513, -3.541, -8.149], [-2.514, 0.017, -8.152], [-1.255, 0.871, -8.147], [-3.773, -2.689, -8.151], [-3.772, 1.781, -6.92], [-6.291, -1.78, -6.92], [-5.033, -0.893, -6.92], [-5.031, 2.666, -6.918], [-2.512, -0.893, -6.921], [-5.033, -4.454, -6.921], [-1.254, -1.779, -6.92], [-3.772, -1.776, -6.924], [-2.513, -4.453, -6.921], [-3.772, -5.337, -6.919], [-3.774, 0.892, -5.66], [-5.031, -0.002, -5.661], [-7.549, -3.562, -5.662], [-6.291, -2.668, -5.661], [-2.514, -0.001, -5.662], [-3.773, -2.669, -5.665], [-2.514, -3.56, -5.664], [-5.032, -3.561, -5.664], [-3.772, -6.229, -5.662], [-1.254, -2.67, -5.661], [-3.777, 1.782, -4.404], [-6.292, -1.78, -4.405], [-2.517, -0.89, -4.405], [-5.036, -0.889, -4.404], [-5.034, 2.673, -4.405], [-3.776, -5.337, -4.405], [-2.514, -4.449, -4.408], [-5.036, -4.448, -4.407], [-3.776, -1.779, -4.407], [-1.256, -1.778, -4.405], [-2.518, 0.0, -3.147], [-3.777, -2.67, -3.147], [-5.036, -3.561, -3.147], [-3.777, 0.89, -3.147], [0.0, 0.0, -3.147], [-1.259, -2.67, -3.147], [-2.518, -3.561, -3.147], [-1.259, 0.89, -3.147], [-5.036, 0.0, -3.147], [-6.294, -2.67, -3.147], [-3.777, -5.341, -1.888], [-2.518, -0.89, -1.888], [-3.777, -1.78, -1.888], [-5.036, -4.451, -1.888], [-6.294, -1.78, -1.888], [-5.036, 2.67, -1.888], [-1.259, -1.78, -1.888], [-2.518, -4.451, -1.888], [-3.777, 1.78, -1.888], [-5.036, -0.89, -1.888], [-2.518, -3.561, -0.629], [-1.259, 0.89, -0.629], [-2.518, 0.0, -0.629], [-3.777, -2.67, -0.629], [-5.036, 0.0, -0.629], [-6.294, -2.67, -0.629], [0.0, 0.0, -0.629], [-1.259, -2.67, -0.629], [-5.036, -3.561, -0.629], [-3.777, 0.89, -0.629], [-1.259, -1.78, 0.629], [-2.518, -4.451, 0.629], [-3.777, -5.341, 0.629], [-2.518, -0.89, 0.629], [-3.777, 1.78, 0.629], [-5.036, -0.89, 0.629], [-6.294, -1.78, 0.629], [-5.036, 2.67, 0.629], [-3.777, -1.78, 0.629], [-5.036, -4.451, 0.629], [0.0, 0.0, 1.888], [-1.259, -2.67, 1.888], [-2.518, -3.561, 1.888], [-1.259, 0.89, 1.888], [-5.036, -3.561, 1.888], [-3.777, 0.89, 1.888], [-5.036, 0.0, 1.888], [-6.294, -2.67, 1.888], [-2.518, 0.0, 1.888], [-3.777, -2.67, 1.888], [-6.294, -1.78, 3.147], [-5.036, 2.67, 3.147], [-1.259, -1.78, 3.147], [-2.518, -4.451, 3.147], [-3.777, -1.78, 3.147], [-5.036, -4.451, 3.147], [-3.777, 1.78, 3.147], [-5.036, -0.89, 3.147], [-3.777, -5.341, 3.147], [-2.518, -0.89, 3.147], [-2.522, 0.0, 4.406], [-5.037, -0.001, 4.407], [-6.299, -2.671, 4.406], [-7.56, -3.561, 4.407], [-2.521, -3.562, 4.406], [-1.264, 0.892, 4.406], [-3.78, -2.672, 4.406], [-1.262, -2.671, 4.407], [-5.04, -3.561, 4.406], [-3.78, 0.892, 4.406], [-2.522, -0.893, 5.662], [-5.038, -0.894, 5.664], [-3.78, -1.778, 5.662], [-5.04, 2.669, 5.666], [-6.298, -1.776, 5.663], [-5.042, -4.451, 5.665], [-2.522, -4.453, 5.663], [-3.782, -5.336, 5.665], [-1.264, -1.777, 5.663], [-3.782, 1.783, 5.664], [-3.783, -2.686, 6.894], [-2.525, 0.017, 6.891], [-6.3, -2.686, 6.892], [-2.525, -3.541, 6.892], [-2.523, -7.1, 6.893], [-5.041, -3.541, 6.895], [-5.041, 0.019, 6.891], [-3.783, 0.873, 6.892], [-1.266, 0.872, 6.892], [-1.265, -2.689, 6.89], [-2.529, -4.133, 7.81], [-5.039, 2.989, 7.809], [-2.524, -0.578, 7.807], [-6.3, -2.096, 7.811], [-5.043, -0.576, 7.808], [-3.782, -2.094, 7.812], [-5.044, -4.134, 7.812], [-1.268, -2.097, 7.808], [-3.782, 1.464, 7.81], [-3.779, -5.657, 7.809], [-6.095, 0.227, 11.071], [-7.356, -3.332, 11.075], [-3.582, -4.519, 11.166], [-2.325, -0.96, 11.166], [-4.832, -2.148, 11.172], [-3.575, 1.414, 11.17], [-6.726, -1.551, 13.149], [-5.467, 2.009, 13.15], [-1.6, 0.802, 13.203], [-2.858, -2.758, 13.204], [-4.296, -0.344, 13.206], [-5.556, -3.904, 13.206], [-2.366, -0.945, 15.226], [-3.625, -4.506, 15.226], [-6.095, 0.229, 15.214], [-7.354, -3.331, 15.214], [-4.787, -2.156, 15.227], [-3.529, 1.404, 15.228], [-2.838, -2.761, 17.242], [-1.58, 0.8, 17.242], [-6.723, -1.551, 17.243], [-5.464, 2.009, 17.243], [-4.313, -0.341, 17.244], [-5.572, -3.901, 17.244], [-2.364, -0.945, 19.259], [-3.623, -4.505, 19.258], [-6.094, 0.23, 19.273], [-7.353, -3.331, 19.273], [-4.786, -2.156, 19.26], [-3.527, 1.404, 19.261]]}, "structure_relaxed_in_r2scan": {"lattice_angstrom": [[-5.035, 3.561, 0.0], [-2.518, -7.121, 0.0], [0.961, -4.538, 35.729]], "species": ["Ti", "Ti", "Ti", "Ti", "Al", "Al", "Al", "Al", "Al", "Al", "Al", "Al", "H", "H", "H", "H", "H", "H", "H", "H", "H", "H", "C", "C", "C", "C", "C", "C", "C", "C", "C", "C", "C", "C", "C", "C", "C", "C", "C", "C", "C", "C", "C", "C", "C", "C", "C", "C", "C", "C", "C", "C", "C", "C", "C", "C", "C", "C", "C", "C", "C", "C", "C", "C", "C", "C", "C", "C", "C", "C", "C", "C", "C", "C", "C", "C", "C", "C", "C", "C", "C", "C", "C", "C", "C", "C", "C", "C", "C", "C", "C", "C", "C", "C", "C", "C", "C", "C", "C", "C", "C", "C", "C", "C", "C", "C", "C", "C", "C", "C", "C", "C", "C", "C", "C", "C", "C", "C", "C", "C", "C", "C", "C", "C", "C", "C", "C", "C", "C", "C", "C", "C", "C", "C", "C", "C", "C", "C", "C", "C", "C", "C", "C", "C", "C", "C", "C", "C", "C", "C", "C", "C", "H", "H", "H", "H", "H", "H", "H", "H", "H", "H", "Al", "Al", "Al", "Al", "Al", "Al", "Al", "Al", "Ti", "Ti", "Ti", "Ti", "Al", "Al", "Al", "Al", "Al", "Al", "Ti", "Ti", "Al", "Al", "Ti", "Ti", "Al", "Al", "Al", "Al", "Al", "Al"], "cartesian_positions_angstrom": [[-1.471, -2.917, -14.452], [-5.087, -1.79, -14.451], [-2.729, -6.478, -14.45], [-3.828, 1.77, -14.45], [-2.65, -0.574, -14.404], [-3.908, -4.134, -14.406], [-2.029, -4.725, -12.433], [-4.529, 0.019, -12.43], [-0.771, -1.166, -12.43], [-5.787, -3.543, -12.434], [-3.28, -2.354, -12.365], [-2.019, 1.207, -12.364], [-3.763, 1.468, -9.072], [-6.29, -2.091, -9.075], [-1.25, -2.098, -9.074], [-5.026, -0.575, -9.073], [-5.033, -4.136, -9.074], [-3.769, -5.652, -9.077], [-3.773, -2.095, -9.072], [-5.025, 2.987, -9.082], [-2.504, -0.571, -9.073], [-2.511, -4.13, -9.075], [-5.027, 0.019, -8.156], [-1.252, -2.69, -8.155], [-6.291, -2.685, -8.158], [-3.768, 0.871, -8.157], [-7.545, -3.544, -8.163], [-5.036, -3.543, -8.156], [-2.513, -3.54, -8.157], [-2.508, 0.02, -8.156], [-1.25, 0.873, -8.161], [-3.774, -2.693, -8.157], [-3.772, 1.782, -6.928], [-6.29, -1.777, -6.926], [-5.031, -0.891, -6.927], [-5.03, 2.67, -6.93], [-2.515, -0.892, -6.926], [-5.032, -4.455, -6.93], [-1.253, -1.776, -6.928], [-3.772, -1.781, -6.926], [-2.515, -4.451, -6.927], [-3.771, -5.34, -6.927], [-3.775, 0.895, -5.665], [-5.029, -0.002, -5.664], [-7.546, -3.563, -5.664], [-6.291, -2.668, -5.665], [-2.514, 0.002, -5.665], [-3.776, -2.672, -5.665], [-2.513, -3.559, -5.665], [-5.034, -3.563, -5.669], [-3.769, -6.23, -5.665], [-1.254, -2.669, -5.668], [-3.774, 1.783, -4.405], [-6.29, -1.781, -4.406], [-2.514, -0.89, -4.407], [-5.032, -0.891, -4.406], [-5.034, 2.671, -4.405], [-3.772, -5.341, -4.407], [-2.513, -4.452, -4.41], [-5.031, -4.45, -4.409], [-3.772, -1.78, -4.407], [-1.255, -1.782, -4.408], [-2.518, 0.0, -3.147], [-3.777, -2.67, -3.147], [-5.036, -3.561, -3.147], [-3.777, 0.89, -3.147], [0.0, 0.0, -3.147], [-1.259, -2.67, -3.147], [-2.518, -3.561, -3.147], [-1.259, 0.89, -3.147], [-5.036, 0.0, -3.147], [-6.294, -2.67, -3.147], [-3.777, -5.341, -1.888], [-2.518, -0.89, -1.888], [-3.777, -1.78, -1.888], [-5.036, -4.451, -1.888], [-6.294, -1.78, -1.888], [-5.036, 2.67, -1.888], [-1.259, -1.78, -1.888], [-2.518, -4.451, -1.888], [-3.777, 1.78, -1.888], [-5.036, -0.89, -1.888], [-2.518, -3.561, -0.629], [-1.259, 0.89, -0.629], [-2.518, 0.0, -0.629], [-3.777, -2.67, -0.629], [-5.036, 0.0, -0.629], [-6.294, -2.67, -0.629], [0.0, 0.0, -0.629], [-1.259, -2.67, -0.629], [-5.036, -3.561, -0.629], [-3.777, 0.89, -0.629], [-1.259, -1.78, 0.629], [-2.518, -4.451, 0.629], [-3.777, -5.341, 0.629], [-2.518, -0.89, 0.629], [-3.777, 1.78, 0.629], [-5.036, -0.89, 0.629], [-6.294, -1.78, 0.629], [-5.036, 2.67, 0.629], [-3.777, -1.78, 0.629], [-5.036, -4.451, 0.629], [0.0, 0.0, 1.888], [-1.259, -2.67, 1.888], [-2.518, -3.561, 1.888], [-1.259, 0.89, 1.888], [-5.036, -3.561, 1.888], [-3.777, 0.89, 1.888], [-5.036, 0.0, 1.888], [-6.294, -2.67, 1.888], [-2.518, 0.0, 1.888], [-3.777, -2.67, 1.888], [-6.294, -1.78, 3.147], [-5.036, 2.67, 3.147], [-1.259, -1.78, 3.147], [-2.518, -4.451, 3.147], [-3.777, -1.78, 3.147], [-5.036, -4.451, 3.147], [-3.777, 1.78, 3.147], [-5.036, -0.89, 3.147], [-3.777, -5.341, 3.147], [-2.518, -0.89, 3.147], [-2.52, -0.001, 4.409], [-5.035, -0.0, 4.408], [-6.294, -2.67, 4.409], [-7.554, -3.561, 4.408], [-2.52, -3.561, 4.408], [-1.261, 0.891, 4.406], [-3.779, -2.67, 4.409], [-1.261, -2.671, 4.408], [-5.035, -3.562, 4.407], [-3.777, 0.892, 4.407], [-2.518, -0.895, 5.668], [-5.034, -0.894, 5.668], [-3.776, -1.78, 5.671], [-5.036, 2.665, 5.668], [-6.293, -1.779, 5.672], [-5.037, -4.455, 5.669], [-2.517, -4.456, 5.668], [-3.776, -5.34, 5.671], [-1.259, -1.78, 5.67], [-3.777, 1.78, 5.672], [-3.778, -2.689, 6.902], [-2.518, 0.014, 6.9], [-6.295, -2.691, 6.902], [-2.519, -3.544, 6.899], [-2.518, -7.105, 6.898], [-5.035, -3.545, 6.901], [-5.036, 0.016, 6.9], [-3.777, 0.869, 6.903], [-1.26, 0.869, 6.903], [-1.26, -2.691, 6.9], [-2.522, -4.136, 7.818], [-5.036, 2.986, 7.817], [-2.516, -0.577, 7.819], [-6.293, -2.102, 7.822], [-5.033, -0.575, 7.818], [-3.776, -2.097, 7.821], [-5.035, -4.139, 7.818], [-1.262, -2.101, 7.82], [-3.777, 1.462, 7.82], [-3.779, -5.66, 7.82], [-6.094, 0.23, 11.075], [-7.354, -3.331, 11.074], [-3.568, -4.519, 11.14], [-2.309, -0.959, 11.142], [-4.845, -2.142, 11.141], [-3.586, 1.419, 11.142], [-6.724, -1.55, 13.115], [-5.465, 2.01, 13.115], [-1.609, 0.794, 13.161], [-2.867, -2.767, 13.162], [-4.286, -0.334, 13.161], [-5.545, -3.894, 13.161], [-2.364, -0.945, 15.192], [-3.623, -4.506, 15.192], [-6.094, 0.23, 15.179], [-7.353, -3.331, 15.179], [-4.79, -2.156, 15.192], [-3.531, 1.405, 15.192], [-2.85, -2.756, 17.221], [-1.591, 0.805, 17.221], [-6.724, -1.551, 17.221], [-5.465, 2.01, 17.221], [-4.303, -0.345, 17.221], [-5.562, -3.906, 17.221], [-2.364, -0.945, 19.249], [-3.622, -4.506, 19.249], [-6.094, 0.23, 19.262], [-7.353, -3.331, 19.262], [-4.789, -2.156, 19.249], [-3.531, 1.404, 19.249]]}}, {"contact_face": "(021)", "contact_strains_percent": [2.0, -6.9], "area_angstrom2": 53.8, "formula": "C156H24Al30Ti12", "electron_barrier_eV": 4.91, "hole_barrier_eV": 0.39, "interface_energy_J_per_m2": 0.88, "rough_electron_barriers_at_the_semiconductors_upper_and_lower_faces_from_the_field_in_its_middle_eV": [4.86, 4.96], "k_mesh": [4, 4, 1], "largest_force_eV_per_angstrom": 0.274, "relaxation_settled": true, "thickest_mixed_layer_angstrom": 0.0, "contact_atoms": 42, "contact_atoms_over_3.6_angstrom_from_the_semiconductors": 42, "structure_from_the_learned_potential": {"lattice_angstrom": [[2.518, 7.121, 0.0], [-7.553, 0.0, 0.0], [2.416, 0.965, 33.734]], "species": ["Ti", "Ti", "Al", "Al", "Ti", "Ti", "Al", "Al", "Al", "Al", "Al", "Al", "H", "H", "H", "H", "H", "H", "H", "H", "H", "H", "H", "H", "C", "C", "C", "C", "C", "C", "C", "C", "C", "C", "C", "C", "C", "C", "C", "C", "C", "C", "C", "C", "C", "C", "C", "C", "C", "C", "C", "C", "C", "C", "C", "C", "C", "C", "C", "C", "C", "C", "C", "C", "C", "C", "C", "C", "C", "C", "C", "C", "C", "C", "C", "C", "C", "C", "C", "C", "C", "C", "C", "C", "C", "C", "C", "C", "C", "C", "C", "C", "C", "C", "C", "C", "C", "C", "C", "C", "C", "C", "C", "C", "C", "C", "C", "C", "C", "C", "C", "C", "C", "C", "C", "C", "C", "C", "C", "C", "C", "C", "C", "C", "C", "C", "C", "C", "C", "C", "C", "C", "C", "C", "C", "C", "C", "C", "C", "C", "C", "C", "C", "C", "C", "C", "C", "C", "C", "C", "C", "C", "C", "C", "C", "C", "C", "C", "C", "C", "C", "C", "C", "C", "C", "C", "C", "C", "C", "C", "C", "C", "C", "C", "C", "C", "C", "C", "C", "C", "H", "H", "H", "H", "H", "H", "H", "H", "H", "H", "H", "H", "Al", "Al", "Al", "Al", "Al", "Al", "Ti", "Ti", "Al", "Al", "Ti", "Ti", "Al", "Al", "Al", "Al", "Al", "Al", "Ti", "Ti", "Al", "Al", "Ti", "Ti", "Al", "Al", "Al", "Al", "Al", "Al"], "cartesian_positions_angstrom": [[-6.108, 3.886, -13.514], [-2.332, 3.887, -13.514], [-2.55, 1.246, -12.765], [-6.327, 1.246, -12.764], [-0.247, 5.664, -12.308], [-4.022, 5.664, -12.305], [-4.241, 2.918, -11.61], [-0.468, 2.916, -11.614], [1.771, 7.339, -11.178], [-2.002, 7.342, -11.178], [-5.996, 4.63, -10.709], [-2.213, 4.631, -10.708], [-6.298, 1.191, -7.804], [-1.262, 4.759, -7.803], [-3.786, 1.196, -7.801], [-3.78, 4.759, -7.806], [-2.518, 6.805, -7.811], [0.0, 6.803, -7.807], [-1.265, 1.202, -7.807], [-0.006, 3.248, -7.807], [-5.042, 3.255, -7.803], [-5.044, 6.813, -7.804], [-2.528, 3.249, -7.806], [1.251, 4.752, -7.802], [-0.006, 2.649, -6.894], [-3.784, 1.804, -6.894], [-6.299, 1.798, -6.895], [-2.522, 6.212, -6.893], [-3.78, 5.361, -6.894], [-1.263, 5.362, -6.89], [-0.0, 6.205, -6.892], [-1.265, 1.801, -6.894], [-2.523, 2.651, -6.89], [-5.042, 2.654, -6.891], [-5.041, 6.211, -6.892], [1.257, 5.354, -6.888], [-5.038, 0.003, -5.664], [-0.004, 3.559, -5.666], [-3.781, 4.45, -5.666], [-2.521, 3.563, -5.663], [-3.778, 0.889, -5.668], [-6.298, 0.889, -5.663], [-0.004, 0.002, -5.666], [-1.263, 0.887, -5.667], [-2.521, 0.002, -5.668], [-1.262, 4.448, -5.664], [-5.039, 3.561, -5.659], [1.255, 4.445, -5.658], [-2.521, 6.232, -4.405], [-2.519, 2.672, -4.403], [-0.003, 2.672, -4.403], [-1.261, 1.78, -4.408], [-5.039, 6.233, -4.403], [-3.78, 5.34, -4.402], [-3.775, 1.779, -4.404], [-1.262, 5.34, -4.403], [-5.035, 2.668, -4.401], [-0.005, 6.234, -4.406], [-6.296, 1.782, -4.401], [1.254, 5.342, -4.403], [-2.518, 0.0, -3.147], [-1.259, 4.451, -3.147], [-2.518, 3.561, -3.147], [-3.777, 0.89, -3.147], [-7.553, 0.0, -3.147], [1.259, 4.451, -3.147], [0.0, 3.561, -3.147], [-1.259, 0.89, -3.147], [-5.036, 0.0, -3.147], [-3.777, 4.451, -3.147], [-5.036, 3.561, -3.147], [-6.294, 0.89, -3.147], [-1.259, 1.78, -1.888], [0.0, 6.231, -1.888], [-1.259, 5.341, -1.888], [-2.518, 2.67, -1.888], [-6.294, 1.78, -1.888], [-5.036, 6.231, -1.888], [1.259, 5.341, -1.888], [0.0, 2.67, -1.888], [-3.777, 1.78, -1.888], [-2.518, 6.231, -1.888], [-3.777, 5.341, -1.888], [-5.036, 2.67, -1.888], [0.0, 3.561, -0.629], [-1.259, 0.89, -0.629], [-2.518, 0.0, -0.629], [-1.259, 4.451, -0.629], [-5.036, 3.561, -0.629], [-6.294, 0.89, -0.629], [0.0, 0.0, -0.629], [1.259, 4.451, -0.629], [-2.518, 3.561, -0.629], [-3.777, 0.89, -0.629], [-5.036, 0.0, -0.629], [-3.777, 4.451, -0.629], [1.259, 5.341, 0.629], [0.0, 2.67, 0.629], [-1.259, 1.78, 0.629], [0.0, 6.231, 0.629], [-3.777, 5.341, 0.629], [-5.036, 2.67, 0.629], [-6.294, 1.78, 0.629], [-5.036, 6.231, 0.629], [-1.259, 5.341, 0.629], [-2.518, 2.67, 0.629], [-3.777, 1.78, 0.629], [-2.518, 6.231, 0.629], [-7.553, 0.0, 1.888], [1.259, 4.451, 1.888], [0.0, 3.561, 1.888], [-1.259, 0.89, 1.888], [-5.036, 0.0, 1.888], [-3.777, 4.451, 1.888], [-5.036, 3.561, 1.888], [-6.294, 0.89, 1.888], [-2.518, 0.0, 1.888], [-1.259, 4.451, 1.888], [-2.518, 3.561, 1.888], [-3.777, 0.89, 1.888], [-6.294, 1.78, 3.147], [-5.036, 6.231, 3.147], [1.259, 5.341, 3.147], [0.0, 2.67, 3.147], [-3.777, 1.78, 3.147], [-2.518, 6.231, 3.147], [-3.777, 5.341, 3.147], [-5.036, 2.67, 3.147], [-1.259, 1.78, 3.147], [0.0, 6.231, 3.147], [-1.259, 5.341, 3.147], [-2.518, 2.67, 3.147], [-5.034, -0.0, 4.404], [-2.517, 0.001, 4.404], [-0.002, 3.561, 4.401], [-1.257, 0.892, 4.407], [-5.035, 3.564, 4.399], [0.003, 0.001, 4.401], [-1.262, 4.451, 4.404], [-3.776, 0.894, 4.406], [-6.292, 0.893, 4.405], [-2.523, 3.564, 4.403], [1.258, 4.452, 4.404], [-3.779, 4.456, 4.402], [-2.518, 6.232, 5.663], [-0.001, 6.229, 5.66], [0.0, 2.673, 5.659], [-1.261, 5.342, 5.66], [-3.776, 1.785, 5.663], [-5.033, 6.232, 5.659], [-5.034, 2.676, 5.658], [-2.52, 2.676, 5.661], [1.261, 5.342, 5.661], [-3.775, 5.341, 5.661], [-1.261, 1.787, 5.661], [-6.292, 1.784, 5.663], [-5.036, 0.008, 6.92], [-5.033, 3.573, 6.916], [0.006, 3.57, 6.914], [-3.772, 4.452, 6.92], [1.263, 4.454, 6.922], [-1.255, 4.449, 6.919], [-3.777, 0.888, 6.917], [-2.515, 3.569, 6.921], [0.002, 0.008, 6.916], [-1.259, 0.89, 6.917], [-2.518, 0.007, 6.918], [-6.293, 0.892, 6.923], [-5.033, 2.66, 8.146], [-3.777, 5.361, 8.152], [-3.776, 1.803, 8.145], [0.003, 2.658, 8.142], [-2.516, 6.216, 8.149], [-5.035, 6.218, 8.148], [-1.256, 5.358, 8.153], [1.26, 5.359, 8.155], [-6.291, 1.807, 8.149], [-1.255, 1.803, 8.146], [0.001, 6.221, 8.153], [-2.516, 2.656, 8.149], [-3.774, 4.768, 9.071], [-3.777, 1.205, 9.06], [-1.258, 4.754, 9.064], [-5.035, 6.814, 9.063], [-2.514, 6.816, 9.063], [-5.038, 3.259, 9.06], [0.002, 3.255, 9.06], [-1.256, 1.21, 9.064], [-2.512, 3.258, 9.061], [-0.007, 6.821, 9.068], [1.255, 4.767, 9.073], [-6.296, 1.217, 9.07], [-0.11, 3.086, 11.946], [-3.889, 3.084, 11.943], [-4.101, 0.371, 12.419], [-0.321, 0.373, 12.42], [-1.866, 4.795, 12.851], [-5.638, 4.796, 12.855], [-2.083, 2.043, 13.541], [-5.858, 2.044, 13.544], [0.223, 6.463, 14.0], [-3.554, 6.464, 14.001], [0.007, 3.823, 14.754], [-3.769, 3.822, 14.754], [-0.246, 1.039, 15.247], [-4.021, 1.04, 15.247], [-1.76, 5.406, 15.76], [-5.537, 5.406, 15.76], [-1.999, 2.611, 16.349], [-5.776, 2.611, 16.35], [0.254, 6.969, 16.851], [-3.522, 6.969, 16.852], [0.046, 4.338, 17.486], [-3.73, 4.338, 17.486], [-0.164, 1.705, 18.119], [-3.941, 1.705, 18.118], [2.089, 6.063, 18.622], [-1.688, 6.063, 18.622], [-1.924, 3.269, 19.212], [-5.7, 3.269, 19.212], [-2.184, 0.516, 19.724], [-5.959, 0.515, 19.724]]}, "structure_relaxed_in_r2scan": {"lattice_angstrom": [[2.518, 7.121, 0.0], [-7.553, 0.0, 0.0], [2.411, 0.934, 33.618]], "species": ["Ti", "Ti", "Al", "Al", "Ti", "Ti", "Al", "Al", "Al", "Al", "Al", "Al", "H", "H", "H", "H", "H", "H", "H", "H", "H", "H", "H", "H", "C", "C", "C", "C", "C", "C", "C", "C", "C", "C", "C", "C", "C", "C", "C", "C", "C", "C", "C", "C", "C", "C", "C", "C", "C", "C", "C", "C", "C", "C", "C", "C", "C", "C", "C", "C", "C", "C", "C", "C", "C", "C", "C", "C", "C", "C", "C", "C", "C", "C", "C", "C", "C", "C", "C", "C", "C", "C", "C", "C", "C", "C", "C", "C", "C", "C", "C", "C", "C", "C", "C", "C", "C", "C", "C", "C", "C", "C", "C", "C", "C", "C", "C", "C", "C", "C", "C", "C", "C", "C", "C", "C", "C", "C", "C", "C", "C", "C", "C", "C", "C", "C", "C", "C", "C", "C", "C", "C", "C", "C", "C", "C", "C", "C", "C", "C", "C", "C", "C", "C", "C", "C", "C", "C", "C", "C", "C", "C", "C", "C", "C", "C", "C", "C", "C", "C", "C", "C", "C", "C", "C", "C", "C", "C", "C", "C", "C", "C", "C", "C", "C", "C", "C", "C", "C", "C", "H", "H", "H", "H", "H", "H", "H", "H", "H", "H", "H", "H", "Al", "Al", "Al", "Al", "Al", "Al", "Ti", "Ti", "Al", "Al", "Ti", "Ti", "Al", "Al", "Al", "Al", "Al", "Al", "Ti", "Ti", "Al", "Al", "Ti", "Ti", "Al", "Al", "Al", "Al", "Al", "Al"], "cartesian_positions_angstrom": [[-6.11, 3.889, -13.394], [-2.334, 3.89, -13.395], [-2.542, 1.243, -12.682], [-6.318, 1.242, -12.682], [-0.234, 5.693, -12.243], [-4.01, 5.692, -12.24], [-4.255, 2.894, -11.527], [-0.478, 2.893, -11.529], [1.78, 7.359, -11.085], [-1.996, 7.36, -11.084], [-5.993, 4.634, -10.663], [-2.211, 4.634, -10.663], [-6.294, 1.211, -7.819], [-1.256, 4.763, -7.82], [-3.776, 1.209, -7.818], [-3.775, 4.768, -7.816], [-2.516, 6.806, -7.818], [-0.003, 6.803, -7.82], [-1.259, 1.211, -7.817], [-0.002, 3.242, -7.821], [-5.032, 3.241, -7.819], [-5.034, 6.801, -7.814], [-2.519, 3.242, -7.819], [1.255, 4.764, -7.816], [0.0, 2.653, -6.901], [-3.777, 1.799, -6.899], [-6.294, 1.8, -6.899], [-2.515, 6.212, -6.901], [-3.774, 5.36, -6.898], [-1.259, 5.357, -6.901], [-0.002, 6.213, -6.901], [-1.259, 1.801, -6.898], [-2.519, 2.652, -6.898], [-5.034, 2.653, -6.899], [-5.036, 6.209, -6.896], [1.257, 5.36, -6.895], [-5.036, 0.002, -5.67], [-0.0, 3.564, -5.67], [-3.778, 4.447, -5.669], [-2.518, 3.564, -5.668], [-3.777, 0.885, -5.669], [-6.294, 0.887, -5.668], [0.0, 0.003, -5.667], [-1.259, 0.887, -5.668], [-2.517, 0.002, -5.668], [-1.259, 4.448, -5.669], [-5.035, 3.561, -5.666], [1.26, 4.446, -5.667], [-2.518, 6.232, -4.406], [-2.517, 2.671, -4.406], [-0.001, 2.672, -4.407], [-1.259, 1.779, -4.406], [-5.035, 6.231, -4.406], [-3.776, 5.339, -4.407], [-3.774, 1.778, -4.407], [-1.26, 5.34, -4.406], [-5.035, 2.669, -4.404], [-0.0, 6.231, -4.406], [-6.296, 1.78, -4.406], [1.259, 5.341, -4.406], [-2.518, 0.0, -3.147], [-1.259, 4.451, -3.147], [-2.518, 3.561, -3.147], [-3.777, 0.89, -3.147], [-7.553, 0.0, -3.147], [1.259, 4.451, -3.147], [0.0, 3.561, -3.147], [-1.259, 0.89, -3.147], [-5.036, 0.0, -3.147], [-3.777, 4.451, -3.147], [-5.036, 3.561, -3.147], [-6.294, 0.89, -3.147], [-1.259, 1.78, -1.888], [0.0, 6.231, -1.888], [-1.259, 5.341, -1.888], [-2.518, 2.67, -1.888], [-6.294, 1.78, -1.888], [-5.036, 6.231, -1.888], [1.259, 5.341, -1.888], [0.0, 2.67, -1.888], [-3.777, 1.78, -1.888], [-2.518, 6.231, -1.888], [-3.777, 5.341, -1.888], [-5.036, 2.67, -1.888], [0.0, 3.561, -0.629], [-1.259, 0.89, -0.629], [-2.518, 0.0, -0.629], [-1.259, 4.451, -0.629], [-5.036, 3.561, -0.629], [-6.294, 0.89, -0.629], [0.0, 0.0, -0.629], [1.259, 4.451, -0.629], [-2.518, 3.561, -0.629], [-3.777, 0.89, -0.629], [-5.036, 0.0, -0.629], [-3.777, 4.451, -0.629], [1.259, 5.341, 0.629], [0.0, 2.67, 0.629], [-1.259, 1.78, 0.629], [0.0, 6.231, 0.629], [-3.777, 5.341, 0.629], [-5.036, 2.67, 0.629], [-6.294, 1.78, 0.629], [-5.036, 6.231, 0.629], [-1.259, 5.341, 0.629], [-2.518, 2.67, 0.629], [-3.777, 1.78, 0.629], [-2.518, 6.231, 0.629], [-7.553, 0.0, 1.888], [1.259, 4.451, 1.888], [0.0, 3.561, 1.888], [-1.259, 0.89, 1.888], [-5.036, 0.0, 1.888], [-3.777, 4.451, 1.888], [-5.036, 3.561, 1.888], [-6.294, 0.89, 1.888], [-2.518, 0.0, 1.888], [-1.259, 4.451, 1.888], [-2.518, 3.561, 1.888], [-3.777, 0.89, 1.888], [-6.294, 1.78, 3.147], [-5.036, 6.231, 3.147], [1.259, 5.341, 3.147], [0.0, 2.67, 3.147], [-3.777, 1.78, 3.147], [-2.518, 6.231, 3.147], [-3.777, 5.341, 3.147], [-5.036, 2.67, 3.147], [-1.259, 1.78, 3.147], [0.0, 6.231, 3.147], [-1.259, 5.341, 3.147], [-2.518, 2.67, 3.147], [-5.036, -0.0, 4.407], [-2.518, 0.0, 4.407], [0.0, 3.56, 4.408], [-1.258, 0.891, 4.408], [-5.036, 3.561, 4.406], [0.001, 0.0, 4.406], [-1.26, 4.451, 4.407], [-3.777, 0.891, 4.407], [-6.294, 0.892, 4.407], [-2.519, 3.56, 4.407], [1.258, 4.453, 4.408], [-3.778, 4.452, 4.408], [-2.516, 6.232, 5.666], [-0.002, 6.234, 5.667], [-0.002, 2.672, 5.669], [-1.258, 5.338, 5.668], [-3.776, 1.778, 5.668], [-5.037, 6.233, 5.665], [-5.034, 2.671, 5.663], [-2.519, 2.671, 5.665], [1.257, 5.342, 5.667], [-3.776, 5.343, 5.666], [-1.26, 1.779, 5.668], [-6.295, 1.782, 5.665], [-5.039, 0.003, 6.929], [-5.034, 3.563, 6.925], [0.002, 3.569, 6.93], [-3.777, 4.449, 6.927], [1.262, 4.45, 6.93], [-1.261, 4.447, 6.932], [-3.777, 0.883, 6.928], [-2.52, 3.563, 6.928], [0.001, 0.002, 6.929], [-1.258, 0.886, 6.93], [-2.516, 0.002, 6.932], [-6.296, 0.89, 6.926], [-5.034, 2.65, 8.154], [-3.776, 5.366, 8.153], [-3.775, 1.798, 8.155], [-0.003, 2.652, 8.156], [-2.512, 6.21, 8.158], [-5.04, 6.21, 8.157], [-1.254, 5.356, 8.164], [1.254, 5.36, 8.162], [-6.296, 1.801, 8.158], [-1.259, 1.796, 8.163], [-0.002, 6.218, 8.168], [-2.516, 2.651, 8.157], [-3.775, 4.777, 9.073], [-3.774, 1.203, 9.072], [-1.256, 4.767, 9.084], [-5.041, 6.801, 9.077], [-2.512, 6.8, 9.078], [-5.037, 3.243, 9.074], [-0.002, 3.25, 9.077], [-1.26, 1.203, 9.08], [-2.513, 3.244, 9.076], [-0.001, 6.808, 9.088], [1.255, 4.772, 9.082], [-6.296, 1.211, 9.077], [-0.111, 3.085, 11.942], [-3.894, 3.084, 11.943], [-4.108, 0.358, 12.364], [-0.33, 0.359, 12.364], [-1.85, 4.824, 12.806], [-5.625, 4.826, 12.809], [-2.094, 2.027, 13.52], [-5.87, 2.026, 13.523], [0.214, 6.477, 13.962], [-3.562, 6.476, 13.963], [0.007, 3.83, 14.674], [-3.77, 3.83, 14.675], [-0.256, 1.041, 15.212], [-4.032, 1.041, 15.213], [-1.761, 5.412, 15.721], [-5.538, 5.412, 15.721], [-2.005, 2.613, 16.31], [-5.781, 2.613, 16.31], [0.258, 6.974, 16.819], [-3.519, 6.974, 16.819], [0.042, 4.327, 17.45], [-3.734, 4.328, 17.45], [-0.173, 1.68, 18.081], [-3.95, 1.681, 18.081], [2.089, 6.042, 18.591], [-1.687, 6.042, 18.591], [-1.931, 3.242, 19.18], [-5.708, 3.242, 19.18], [-2.178, 0.492, 19.687], [-5.954, 0.492, 19.687]]}}, {"contact_face": "(021)", "contact_strains_percent": [2.0, -6.9], "area_angstrom2": 53.8, "formula": "C168H24Al30Ti12", "electron_barrier_eV": 4.89, "hole_barrier_eV": 0.41, "interface_energy_J_per_m2": 0.87, "rough_electron_barriers_at_the_semiconductors_upper_and_lower_faces_from_the_field_in_its_middle_eV": [4.99, 4.79], "k_mesh": [4, 4, 1], "largest_force_eV_per_angstrom": 0.233, "relaxation_settled": true, "thickest_mixed_layer_angstrom": 0.0, "contact_atoms": 42, "contact_atoms_over_3.6_angstrom_from_the_semiconductors": 42, "structure_from_the_learned_potential": {"lattice_angstrom": [[2.518, 7.121, 0.0], [-7.553, 0.0, 0.0], [-1.458, -1.612, 35.003]], "species": ["Ti", "Ti", "Al", "Al", "Ti", "Ti", "Al", "Al", "Al", "Al", "Al", "Al", "H", "H", "H", "H", "H", "H", "H", "H", "H", "H", "H", "H", "C", "C", "C", "C", "C", "C", "C", "C", "C", "C", "C", "C", "C", "C", "C", "C", "C", "C", "C", "C", "C", "C", "C", "C", "C", "C", "C", "C", "C", "C", "C", "C", "C", "C", "C", "C", "C", "C", "C", "C", "C", "C", "C", "C", "C", "C", "C", "C", "C", "C", "C", "C", "C", "C", "C", "C", "C", "C", "C", "C", "C", "C", "C", "C", "C", "C", "C", "C", "C", "C", "C", "C", "C", "C", "C", "C", "C", "C", "C", "C", "C", "C", "C", "C", "C", "C", "C", "C", "C", "C", "C", "C", "C", "C", "C", "C", "C", "C", "C", "C", "C", "C", "C", "C", "C", "C", "C", "C", "C", "C", "C", "C", "C", "C", "C", "C", "C", "C", "C", "C", "C", "C", "C", "C", "C", "C", "C", "C", "C", "C", "C", "C", "C", "C", "C", "C", "C", "C", "C", "C", "C", "C", "C", "C", "C", "C", "C", "C", "C", "C", "C", "C", "C", "C", "C", "C", "C", "C", "C", "C", "C", "C", "C", "C", "C", "C", "C", "C", "H", "H", "H", "H", "H", "H", "H", "H", "H", "H", "H", "H", "Al", "Al", "Al", "Al", "Al", "Al", "Ti", "Ti", "Al", "Al", "Ti", "Ti", "Al", "Al", "Al", "Al", "Al", "Al", "Ti", "Ti", "Al", "Al", "Ti", "Ti", "Al", "Al", "Al", "Al", "Al", "Al"], "cartesian_positions_angstrom": [[0.558, 2.273, -16.005], [1.817, 5.833, -16.004], [-0.746, 6.51, -15.248], [-2.007, 2.949, -15.249], [-5.882, 0.089, -14.794], [-4.624, 3.647, -14.791], [-0.997, 0.799, -14.106], [0.263, 4.357, -14.104], [-3.636, 1.432, -13.66], [-2.379, 4.994, -13.666], [-6.267, 2.134, -13.19], [-5.007, 5.704, -13.2], [-0.004, 6.794, -10.331], [-2.528, 3.246, -10.327], [-2.528, 6.806, -10.335], [-1.257, 4.763, -10.324], [1.258, 4.762, -10.327], [-5.048, 3.238, -10.332], [-1.256, 1.207, -10.332], [-0.013, 3.242, -10.329], [-6.302, 1.2, -10.324], [-5.042, 6.804, -10.322], [-3.774, 4.763, -10.326], [-3.783, 1.206, -10.326], [-0.001, 6.209, -9.409], [-1.262, 5.361, -9.41], [-2.523, 2.649, -9.412], [-2.522, 6.215, -9.414], [1.255, 5.357, -9.411], [-1.265, 1.797, -9.412], [-6.304, 1.798, -9.407], [-3.777, 5.355, -9.408], [-3.782, 1.799, -9.408], [-5.039, 6.208, -9.405], [-5.043, 2.649, -9.412], [-0.009, 2.65, -9.411], [-1.264, 4.449, -8.178], [-2.52, 0.001, -8.179], [-2.52, 3.559, -8.181], [-5.04, 0.002, -8.18], [-6.298, 0.889, -8.175], [1.253, 4.447, -8.182], [-1.26, 0.887, -8.18], [-3.78, 0.886, -8.177], [-3.779, 4.444, -8.178], [-0.002, -0.001, -8.177], [-0.006, 3.561, -8.181], [-5.042, 3.561, -8.181], [-1.264, 5.341, -6.916], [-0.004, 6.227, -6.921], [-6.293, 1.782, -6.916], [-2.515, 2.667, -6.92], [-3.781, 5.336, -6.918], [0.001, 2.672, -6.919], [-1.255, 1.779, -6.92], [-3.776, 1.78, -6.918], [1.256, 5.337, -6.922], [-5.034, 2.672, -6.92], [-5.039, 6.228, -6.917], [-2.524, 6.231, -6.92], [-6.296, 0.891, -5.659], [-2.518, 3.556, -5.66], [-0.004, 3.558, -5.661], [-3.777, 0.889, -5.661], [-1.257, 0.886, -5.664], [-5.036, 3.559, -5.66], [-2.518, -0.0, -5.665], [-1.261, 4.447, -5.661], [1.256, 4.448, -5.66], [-3.776, 4.447, -5.66], [0.002, -0.002, -5.661], [-2.52, 7.123, -5.662], [-2.518, 2.668, -4.401], [-0.004, 2.669, -4.403], [-3.779, 1.78, -4.402], [-5.039, 2.67, -4.402], [-1.257, 5.34, -4.405], [0.002, 6.233, -4.405], [-6.297, 1.781, -4.402], [-1.261, 1.777, -4.407], [-5.034, 6.231, -4.402], [-3.773, 5.342, -4.404], [1.26, 5.341, -4.404], [-2.514, 6.233, -4.405], [-2.518, 0.0, -3.147], [-1.259, 4.451, -3.147], [-2.518, 3.561, -3.147], [-3.777, 0.89, -3.147], [-7.553, 0.0, -3.147], [1.259, 4.451, -3.147], [0.0, 3.561, -3.147], [-1.259, 0.89, -3.147], [-5.036, 0.0, -3.147], [-3.777, 4.451, -3.147], [-5.036, 3.561, -3.147], [-6.294, 0.89, -3.147], [-1.259, 1.78, -1.888], [0.0, 6.231, -1.888], [-1.259, 5.341, -1.888], [-2.518, 2.67, -1.888], [-6.294, 1.78, -1.888], [-5.036, 6.231, -1.888], [1.259, 5.341, -1.888], [0.0, 2.67, -1.888], [-3.777, 1.78, -1.888], [-2.518, 6.231, -1.888], [-3.777, 5.341, -1.888], [-5.036, 2.67, -1.888], [0.0, 3.561, -0.629], [-1.259, 0.89, -0.629], [-2.518, 0.0, -0.629], [-1.259, 4.451, -0.629], [-5.036, 3.561, -0.629], [-6.294, 0.89, -0.629], [0.0, 0.0, -0.629], [1.259, 4.451, -0.629], [-2.518, 3.561, -0.629], [-3.777, 0.89, -0.629], [-5.036, 0.0, -0.629], [-3.777, 4.451, -0.629], [1.259, 5.341, 0.629], [0.0, 2.67, 0.629], [-1.259, 1.78, 0.629], [0.0, 6.231, 0.629], [-3.777, 5.341, 0.629], [-5.036, 2.67, 0.629], [-6.294, 1.78, 0.629], [-5.036, 6.231, 0.629], [-1.259, 5.341, 0.629], [-2.518, 2.67, 0.629], [-3.777, 1.78, 0.629], [-2.518, 6.231, 0.629], [-7.553, 0.0, 1.888], [1.259, 4.451, 1.888], [0.0, 3.561, 1.888], [-1.259, 0.89, 1.888], [-5.036, 0.0, 1.888], [-3.777, 4.451, 1.888], [-5.036, 3.561, 1.888], [-6.294, 0.89, 1.888], [-2.518, 0.0, 1.888], [-1.259, 4.451, 1.888], [-2.518, 3.561, 1.888], [-3.777, 0.89, 1.888], [-6.294, 1.78, 3.147], [-5.036, 6.231, 3.147], [1.259, 5.341, 3.147], [0.0, 2.67, 3.147], [-3.777, 1.78, 3.147], [-2.518, 6.231, 3.147], [-3.777, 5.341, 3.147], [-5.036, 2.67, 3.147], [-1.259, 1.78, 3.147], [0.0, 6.231, 3.147], [-1.259, 5.341, 3.147], [-2.518, 2.67, 3.147], [-5.032, -0.0, 4.402], [0.002, 3.562, 4.404], [-1.257, 4.453, 4.402], [0.004, -0.001, 4.405], [-3.773, 0.891, 4.403], [-1.255, 0.892, 4.402], [-2.512, 3.558, 4.406], [-2.514, -0.002, 4.407], [-3.771, 4.45, 4.402], [-5.034, 3.559, 4.407], [-6.291, 0.892, 4.406], [1.262, 4.454, 4.408], [-2.512, 6.228, 5.662], [0.006, 2.668, 5.663], [-1.253, 5.343, 5.661], [0.005, 6.228, 5.666], [-3.772, 5.344, 5.665], [-1.254, 1.784, 5.662], [-3.771, 1.783, 5.665], [-2.512, 2.667, 5.666], [-5.032, 6.229, 5.667], [-5.033, 2.666, 5.671], [1.263, 5.344, 5.668], [-6.292, 1.782, 5.666], [-3.77, 0.868, 6.891], [-3.77, 4.432, 6.895], [-1.253, 4.429, 6.887], [-5.033, 0.021, 6.891], [-2.509, 0.02, 6.892], [-5.03, 3.582, 6.899], [-2.513, 3.579, 6.896], [-1.252, 0.874, 6.893], [-6.292, 0.872, 6.896], [1.263, 4.43, 6.896], [0.006, 3.578, 6.892], [0.004, 0.018, 6.899], [-3.765, 1.471, 7.802], [-3.767, 5.038, 7.803], [-1.255, 5.031, 7.801], [0.002, 6.55, 7.811], [-5.026, 2.98, 7.811], [-6.289, 1.473, 7.808], [-1.252, 1.47, 7.808], [-2.511, 6.546, 7.808], [-2.512, 2.981, 7.811], [-5.032, 6.539, 7.813], [0.001, 2.984, 7.809], [1.27, 5.022, 7.813], [-2.622, 1.067, 10.739], [-1.365, 4.627, 10.736], [-5.254, 1.772, 11.195], [-3.997, 5.332, 11.194], [-0.337, 2.41, 11.639], [0.922, 5.97, 11.642], [-3.007, 3.117, 12.327], [-1.748, 6.678, 12.326], [-6.884, 0.255, 12.78], [-5.626, 3.816, 12.782], [-1.892, 0.933, 13.536], [-0.633, 4.493, 13.536], [-3.343, 5.183, 14.029], [-4.601, 1.622, 14.029], [1.53, 5.858, 14.541], [0.271, 2.297, 14.54], [-2.444, 3.005, 15.131], [-1.185, 6.566, 15.131], [-5.138, 3.676, 15.633], [-6.396, 0.116, 15.633], [-0.135, 4.357, 16.267], [-1.394, 0.796, 16.267], [-2.686, 5.037, 16.902], [-3.945, 1.476, 16.902], [-5.382, 5.707, 17.402], [-6.642, 2.146, 17.403], [-0.541, 6.416, 17.992], [-1.801, 2.855, 17.992], [-4.484, 3.53, 18.505], [-5.741, -0.031, 18.505]]}, "structure_relaxed_in_r2scan": {"lattice_angstrom": [[2.518, 7.121, 0.0], [-7.553, 0.0, 0.0], [-1.473, -1.62, 34.961]], "species": ["Ti", "Ti", "Al", "Al", "Ti", "Ti", "Al", "Al", "Al", "Al", "Al", "Al", "H", "H", "H", "H", "H", "H", "H", "H", "H", "H", "H", "H", "C", "C", "C", "C", "C", "C", "C", "C", "C", "C", "C", "C", "C", "C", "C", "C", "C", "C", "C", "C", "C", "C", "C", "C", "C", "C", "C", "C", "C", "C", "C", "C", "C", "C", "C", "C", "C", "C", "C", "C", "C", "C", "C", "C", "C", "C", "C", "C", "C", "C", "C", "C", "C", "C", "C", "C", "C", "C", "C", "C", "C", "C", "C", "C", "C", "C", "C", "C", "C", "C", "C", "C", "C", "C", "C", "C", "C", "C", "C", "C", "C", "C", "C", "C", "C", "C", "C", "C", "C", "C", "C", "C", "C", "C", "C", "C", "C", "C", "C", "C", "C", "C", "C", "C", "C", "C", "C", "C", "C", "C", "C", "C", "C", "C", "C", "C", "C", "C", "C", "C", "C", "C", "C", "C", "C", "C", "C", "C", "C", "C", "C", "C", "C", "C", "C", "C", "C", "C", "C", "C", "C", "C", "C", "C", "C", "C", "C", "C", "C", "C", "C", "C", "C", "C", "C", "C", "C", "C", "C", "C", "C", "C", "C", "C", "C", "C", "C", "C", "H", "H", "H", "H", "H", "H", "H", "H", "H", "H", "H", "H", "Al", "Al", "Al", "Al", "Al", "Al", "Ti", "Ti", "Al", "Al", "Ti", "Ti", "Al", "Al", "Al", "Al", "Al", "Al", "Ti", "Ti", "Al", "Al", "Ti", "Ti", "Al", "Al", "Al", "Al", "Al", "Al"], "cartesian_positions_angstrom": [[0.554, 2.284, -15.935], [1.812, 5.844, -15.935], [-0.752, 6.529, -15.222], [-2.011, 2.968, -15.223], [-5.859, 0.101, -14.778], [-4.602, 3.66, -14.777], [-1.022, 0.806, -14.065], [0.237, 4.365, -14.065], [-3.616, 1.444, -13.62], [-2.356, 5.005, -13.622], [-6.26, 2.147, -13.199], [-5.0, 5.71, -13.206], [0.005, 6.8, -10.34], [-2.514, 3.246, -10.341], [-2.514, 6.802, -10.342], [-1.263, 4.765, -10.346], [1.255, 4.764, -10.343], [-5.035, 3.245, -10.337], [-1.264, 1.212, -10.335], [0.006, 3.253, -10.34], [-6.299, 1.202, -10.335], [-5.033, 6.802, -10.338], [-3.78, 4.761, -10.336], [-3.78, 1.208, -10.338], [-0.001, 6.209, -9.421], [-1.26, 5.355, -9.427], [-2.518, 2.654, -9.423], [-2.517, 6.211, -9.423], [1.257, 5.355, -9.423], [-1.258, 1.801, -9.416], [-6.296, 1.799, -9.417], [-3.775, 5.356, -9.419], [-3.778, 1.799, -9.418], [-5.036, 6.207, -9.419], [-5.037, 2.654, -9.418], [0.001, 2.657, -9.423], [-1.257, 4.449, -8.192], [-2.517, 0.002, -8.191], [-2.516, 3.564, -8.19], [-5.034, -0.001, -8.189], [-6.292, 0.884, -8.189], [1.258, 4.449, -8.189], [-1.258, 0.886, -8.186], [-3.777, 0.885, -8.189], [-3.776, 4.445, -8.189], [0.001, 0.002, -8.191], [0.001, 3.564, -8.189], [-5.036, 3.564, -8.185], [-1.255, 5.337, -6.926], [0.005, 6.23, -6.928], [-6.294, 1.778, -6.927], [-2.519, 2.672, -6.928], [-3.773, 5.337, -6.927], [0.001, 2.672, -6.925], [-1.258, 1.781, -6.926], [-3.776, 1.778, -6.926], [1.266, 5.338, -6.925], [-5.035, 2.67, -6.924], [-5.03, 6.232, -6.927], [-2.514, 6.23, -6.924], [-6.29, 0.889, -5.668], [-2.516, 3.559, -5.668], [0.004, 3.56, -5.665], [-3.775, 0.89, -5.667], [-1.258, 0.89, -5.669], [-5.035, 3.56, -5.665], [-2.516, -0.003, -5.668], [-1.257, 4.45, -5.665], [1.261, 4.453, -5.665], [-3.775, 4.45, -5.667], [0.003, -0.0, -5.667], [-2.515, 7.118, -5.665], [-2.515, 2.671, -4.407], [0.002, 2.67, -4.406], [-3.773, 1.78, -4.408], [-5.033, 2.67, -4.406], [-1.258, 5.339, -4.406], [-0.001, 6.23, -4.407], [-6.292, 1.779, -4.408], [-1.257, 1.778, -4.409], [-5.035, 6.23, -4.407], [-3.776, 5.339, -4.408], [1.259, 5.341, -4.405], [-2.517, 6.229, -4.406], [-2.518, 0.0, -3.147], [-1.259, 4.451, -3.147], [-2.518, 3.561, -3.147], [-3.777, 0.89, -3.147], [-7.553, 0.0, -3.147], [1.259, 4.451, -3.147], [0.0, 3.561, -3.147], [-1.259, 0.89, -3.147], [-5.036, 0.0, -3.147], [-3.777, 4.451, -3.147], [-5.036, 3.561, -3.147], [-6.294, 0.89, -3.147], [-1.259, 1.78, -1.888], [0.0, 6.231, -1.888], [-1.259, 5.341, -1.888], [-2.518, 2.67, -1.888], [-6.294, 1.78, -1.888], [-5.036, 6.231, -1.888], [1.259, 5.341, -1.888], [0.0, 2.67, -1.888], [-3.777, 1.78, -1.888], [-2.518, 6.231, -1.888], [-3.777, 5.341, -1.888], [-5.036, 2.67, -1.888], [0.0, 3.561, -0.629], [-1.259, 0.89, -0.629], [-2.518, 0.0, -0.629], [-1.259, 4.451, -0.629], [-5.036, 3.561, -0.629], [-6.294, 0.89, -0.629], [0.0, 0.0, -0.629], [1.259, 4.451, -0.629], [-2.518, 3.561, -0.629], [-3.777, 0.89, -0.629], [-5.036, 0.0, -0.629], [-3.777, 4.451, -0.629], [1.259, 5.341, 0.629], [0.0, 2.67, 0.629], [-1.259, 1.78, 0.629], [0.0, 6.231, 0.629], [-3.777, 5.341, 0.629], [-5.036, 2.67, 0.629], [-6.294, 1.78, 0.629], [-5.036, 6.231, 0.629], [-1.259, 5.341, 0.629], [-2.518, 2.67, 0.629], [-3.777, 1.78, 0.629], [-2.518, 6.231, 0.629], [-7.553, 0.0, 1.888], [1.259, 4.451, 1.888], [0.0, 3.561, 1.888], [-1.259, 0.89, 1.888], [-5.036, 0.0, 1.888], [-3.777, 4.451, 1.888], [-5.036, 3.561, 1.888], [-6.294, 0.89, 1.888], [-2.518, 0.0, 1.888], [-1.259, 4.451, 1.888], [-2.518, 3.561, 1.888], [-3.777, 0.89, 1.888], [-6.294, 1.78, 3.147], [-5.036, 6.231, 3.147], [1.259, 5.341, 3.147], [0.0, 2.67, 3.147], [-3.777, 1.78, 3.147], [-2.518, 6.231, 3.147], [-3.777, 5.341, 3.147], [-5.036, 2.67, 3.147], [-1.259, 1.78, 3.147], [0.0, 6.231, 3.147], [-1.259, 5.341, 3.147], [-2.518, 2.67, 3.147], [-5.032, 0.0, 4.409], [0.004, 3.558, 4.408], [-1.257, 4.448, 4.407], [0.002, -0.001, 4.408], [-3.773, 0.892, 4.406], [-1.258, 0.89, 4.408], [-2.518, 3.557, 4.409], [-2.517, -0.002, 4.406], [-3.776, 4.45, 4.407], [-5.033, 3.557, 4.409], [-6.292, 0.891, 4.406], [1.263, 4.451, 4.407], [-2.514, 6.228, 5.671], [0.003, 2.664, 5.669], [-1.255, 5.344, 5.669], [0.003, 6.23, 5.671], [-3.773, 5.345, 5.667], [-1.255, 1.78, 5.672], [-3.775, 1.782, 5.669], [-2.515, 2.662, 5.669], [-5.032, 6.228, 5.67], [-5.032, 2.666, 5.671], [1.261, 5.345, 5.67], [-6.29, 1.781, 5.671], [-3.771, 0.873, 6.901], [-3.773, 4.427, 6.895], [-1.257, 4.426, 6.896], [-5.032, 0.024, 6.9], [-2.512, 0.021, 6.9], [-5.032, 3.576, 6.904], [-2.516, 3.574, 6.899], [-1.254, 0.875, 6.907], [-6.294, 0.875, 6.908], [1.262, 4.429, 6.9], [0.004, 3.575, 6.901], [0.002, 0.022, 6.9], [-3.775, 1.465, 7.821], [-3.776, 5.012, 7.817], [-1.255, 5.02, 7.818], [0.009, 6.547, 7.816], [-5.028, 2.99, 7.825], [-6.298, 1.463, 7.828], [-1.25, 1.465, 7.828], [-2.511, 6.557, 7.819], [-2.519, 2.985, 7.818], [-5.035, 6.561, 7.824], [0.006, 2.991, 7.824], [1.262, 5.021, 7.818], [-2.618, 1.063, 10.743], [-1.359, 4.625, 10.74], [-5.263, 1.767, 11.162], [-4.004, 5.328, 11.162], [-0.302, 2.406, 11.605], [0.957, 5.966, 11.606], [-3.017, 3.111, 12.32], [-1.758, 6.671, 12.32], [-6.867, 0.242, 12.765], [-5.607, 3.803, 12.766], [-1.878, 0.928, 13.477], [-0.619, 4.488, 13.476], [-3.336, 5.171, 14.014], [-4.595, 1.611, 14.014], [1.541, 5.855, 14.523], [0.283, 2.294, 14.523], [-2.437, 2.998, 15.11], [-1.178, 6.558, 15.11], [-5.126, 3.677, 15.622], [-6.384, 0.116, 15.622], [-0.14, 4.356, 16.252], [-1.399, 0.795, 16.252], [-2.708, 5.035, 16.884], [-3.966, 1.474, 16.883], [-5.396, 5.714, 17.394], [-6.655, 2.153, 17.394], [-0.562, 6.417, 17.982], [-1.822, 2.857, 17.982], [-4.497, 3.541, 18.491], [-5.755, -0.02, 18.49]]}}], "notes_on_the_results": {"notes": ["at hole barriers under 0.59 eV the Fermi level is inside r²SCAN's own valence band, whose holes may hold the barrier up", "the search could add or remove atoms at the chemical potentials given, as if from a reservoir, and the interface energy includes what that gained; had the two crystals been their only source, with pure elements left over, the same cells would give 1.23 J/m², or less if those elements reacted in turn"]}, "run_times": ["structure search with the learned potential PET-MAD, 3 runs (192 to 234 atoms): 1,052 to 1,387 s each on 16 vCPUs (AMD EPYC, Intel Xeon).", "r²SCAN relaxation in our DFT code, 3 runs (192 to 234 atoms): 144 to 225 s each on 16 vCPUs (AMD EPYC, Intel Xeon).", "r²SCAN single point in our DFT code, 3 runs (192 to 234 atoms): 287 to 664 s each on 16 vCPUs (AMD EPYC, Intel Xeon)."]}